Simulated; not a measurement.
{"formula": "Li2InVF6", "space_group": "P1", "property": "magnetocrystalline anisotropy and orbital moments", "method": {"name": "r²SCAN with spin–orbit coupling, in the projected form, by second variation", "program": "dft", "known_error": "Our tests hardly cover such a crystal, and so don't give its error. r²SCAN has no unique form for spins that can tilt. On 60 random magnets with small cells, in the DFT code but with older PAW data and coarser k-meshes, the spin–orbit part in its multicollinear form, which we trust less, differed from the projected form's by a median of 21%, and had the other sign for 6. In the projected form, second variation came within 10% of self-consistent runs for 56 of the 58 of those that had both."}, "notes": ["These values belong to the calculated collinear order, which may well not be the real one, and another order would have others.", "The anisotropy is for 0 K, and includes the dipolar energy. We haven't tested the orbital moments against measurements.", "The remaining notes are on the crystal's structure and ground state.", "In our tests on five chlorides and bromides, the gap in r²SCAN with a U was up to 1.5 eV too narrow. We have tested no fluoride, whose gap may be several eV too narrow.", "r²SCAN+U can choose the wrong magnetic order, or give one to a crystal that really has none."], "caution": "Some of these results are doubtful; see the notes after them.", "structure": {"cell": {"a": 5.314, "b": 5.733, "c": 5.793, "alpha": 63.49, "beta": 63.16, "gamma": 84.27}, "sites": [["Li", "1a", 0, 0, 0], ["Li", "1a", 0.2427, 0.4243, 0.1031], ["In", "1a", 0.2786, 0.7545, 0.4369], ["V", "1a", 0.5954, 0.1241, 0.5992], ["F", "1a", 0.3035, 0.2711, 0.8568], ["F", "1a", 0.3097, 0.8054, 0.8676], ["F", "1a", 0.3927, 0.2195, 0.366], ["F", "1a", 0.7642, -0.0019, 0.853], ["F", "1a", 0.8341, 0.9366, 0.3783], ["F", "1a", 0.8593, 0.4281, 0.3368]], "relaxed_in": "r²SCAN+U (U = 1 eV on V)", "starting_structure": "a calculated one from the Alexandria database"}, "values": {"anisotropy_constant_MJ_per_m3": 0.0026, "anisotropy_energy_meV_per_magnetic_atom": 0.0023, "hard_axis": "[1 −0.75 −0.96]", "direction_is_clear_of_the_known_error": false, "spin_magnetisation_T": 0.17, "orbital_moments_μB": {"spins along [0.91 1 −0.82]": {"V": -0.041}, "spins along [0.76 −0.56 1]": {"V": -0.04}}}, "ground_state": {"method": "r²SCAN+U", "program": "dft", "energy_above_hull_meV_per_atom": 72, "magnetic_order": "ferromagnetic", "kind_of_order_is_decided_in_this_method": false}, "notes_on_the_results": {"notes": ["These values may be far off, even in sign, since it is an insulator whose V has 2 of one spin's d orbitals, and none of the other's, over 80% full.", "Spin–orbit coupling is added to the collinear state by second variation. In r²SCAN the spin moments within atomic spheres are V 1.49 μB. This calculation leaves out the U, so its moments and gap differ from the ground state's. Without spin–orbit coupling, and on a rough k-mesh, the gap is about 1.1 eV.", "The easiest direction comes out as [0.91 1 −0.82]. Spins along [0.76 −0.56 1] cost 0.0023 meV per magnetic atom more, and along [1 −0.75 −0.96], the hardest, 0.2038. The barrier between the first two is K = 0.0026 MJ/m³. K is less than semilocal functionals usually miss by in an insulator, so which direction is easier isn't settled.", "In meV per magnetic atom, the energy along [0.76 −0.56 1] less that along [0.91 1 −0.82] is made of +0.0027 from spin–orbit coupling in second variation and −0.0004 from the dipolar fields between the atoms (without a sample's shape). Half the change in each element's spin–orbit energy is Li +0.0000, In +0.0011, V +0.0015, F +0.0001. That splits what two elements cause together equally between them, and would add up to the first part if second order were exact.", "Orbital moments are means over a site's atoms, projected on orthogonalised (Löwdin) atomic orbitals, in second variation, and positive where parallel to the atom's spin.", "The anisotropy field 2|K|/M would be 0.0393 T and the hardness 0.34, but no field, magnetic hardness or energy product is given as a value, since K's sign isn't settled.", "The dipolar part is summed over the spin density of the run without spin–orbit coupling. It leaves out each atom's field on itself, taking an atom to be all the points that lie nearest to it. With touching spheres as the atoms, it would be −0.0005 meV per magnetic atom, in place of −0.0004.", "In its projected form, r²SCAN sees the spin density only along the direction that is being tested, so a tilt of the spins away from that direction has no exchange field.", "The finest k-mesh has 512 points, with a smearing of 0.05 eV. The directions are compared by their free energies at that smearing. The PAW data and the cutoff, of 627 eV, are the defaults of the DFT code.", "The remaining notes are on the crystal's structure and ground state.", "The magnetic order is undecided, since the lowest states are too close to rank with confidence.", "The gap depends on the order: in r²SCAN+U and on the same k-points, another state, with opposed spins and no net moment, has a gap that is 0.08 eV wider."]}, "run_times": {"this_property": ["r²SCAN single point (10 atoms, 64 k-points, spin-polarised): 74 s on 4 vCPUs (Intel Xeon).", "NumPy and SciPy, dipolar sum over the spin density: 14 s on 4 vCPUs (Intel Xeon).", "r²SCAN single point with force-theorem magnetic anisotropy, continued from the converged state, 2 runs (10 atoms, 64 k-points, spin-polarised): 1.9 min and 7.2 min (512-point k-mesh for the non-self-consistent bands) on 4 vCPUs (Intel Xeon).", "Together these used 42 vCPU-minutes."]}}